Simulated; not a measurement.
{"formula": "TlBa2PuF8", "space_group": "I-4m2", "property": "effective masses", "method": {"name": "r²SCAN without spin–orbit coupling or phonons, as the bare bands' conductivity masses, averaged over each edge's carriers at 300 K", "program": "The DFT code and BoltzTraP2 26.3.1"}, "notes": ["A carrier's mass is the harmonic mean over directions.", "The distance to the next band is the least at one k-point, among the states within 0.1 eV of the edge.", "The masses are averaged over magnetic domains.", "A density-of-states mass is that of one band with both spins which would hold as many carriers.", "The moments are held in their order, which a real crystal may have lost at 300 K. Another order, even of nearly the same energy, can halve or double a heavy mass.", "Values are capped at 50 mₑ. A heavier mass is only rough, and the interpolation's noise can make it far too light.", "In reality an actinide's 5f bands are much changed by spin–orbit coupling and by correlation, which are left out, so the figures for any edge that is made of them are only a rough guide.", "The remaining notes are on the crystal's structure and ground state.", "A partly filled 5f shell has several states in r²SCAN, and a calculation can end in one that is up to 0.1 eV per atom above the lowest, with another gap and another ranking of the magnetic orders.", "r²SCAN can choose the wrong magnetic order, or give one to a crystal that really has none."], "caution": "Some of these results are doubtful; see the notes after them.", "structure": {"cell": {"a": 6.043, "c": 12.329}, "sites": [["Tl", "2a", 0, 0, 0], ["Ba", "2b", 0, 0, 0.5], ["Ba", "2c", 0, 0.5, 0.25], ["Pu", "2d", 0, 0.5, 0.75], ["F", "16j", 0.2236, 0.2594, 0.638]], "relaxed_in": "r²SCAN", "starting_structure": "a calculated one from the Alexandria database"}, "values": {"electron_mass_mₑ": "over 50", "electron_masses_by_direction_mₑ": {"in the ab plane": "over 50", "along c": "over 50"}, "electron_density_of_states_mass_mₑ": 21, "effective_density_of_conduction_states_at_300_K_per_cm3": 2.5e+21, "distance_to_the_next_conduction_band_of_its_spin_eV": 0.37, "distance_to_the_conduction_bottom_of_the_other_spin_eV": 0.02, "hole_mass_mₑ": "over 50", "hole_masses_by_direction_mₑ": {"in the ab plane": "over 50", "along c": "over 50"}, "hole_density_of_states_mass_mₑ": 22, "effective_density_of_valence_states_at_300_K_per_cm3": 2.6e+21, "distance_to_the_next_valence_band_of_its_spin_eV": 0.25, "distance_to_the_valence_top_of_the_other_spin_eV": 0.03}, "ground_state": {"method": "r²SCAN", "program": "dft", "energy_above_hull_meV_per_atom": 22, "magnetic_order": "ferrimagnetic"}, "notes_on_the_results": {"notes": ["Electrons: 830 mₑ in the ab plane and 690 along c, with a harmonic mean of 780. Their density-of-states mass, that of one band with both spins which would hold as many carriers as all their valleys do, is 21.3 mₑ. At the edge's own wavevector, the next band of its spin lies 0.41 eV higher. Among the states within 0.1 eV of the edge, that vertical distance falls to about 0.37 eV. The other spin's edge lies about 0.02 eV higher.", "Holes: 1800 mₑ in the ab plane and 2700 along c, with a harmonic mean of 2000. Their density-of-states mass, that of one band with both spins which would hold as many carriers as all their valleys do, is 22.3 mₑ. At the edge's own wavevector, the next band of its spin lies 0.29 eV lower. Among the states within 0.1 eV of the edge, that vertical distance falls to about 0.25 eV. The other spin's edge lies about 0.03 eV lower.", "The gap of these bands, 0.92 eV, is well under HSE06's, 3.62, so their edges may be other states than the real ones, or have other shapes.", "The magnetic cell is twice as large as the crystal's primitive cell. That folds the bands, so the next band can be the same one, brought from another wavevector.", "The remaining notes are on the crystal's structure and ground state.", "The ground state's moments on plutonium are the spins alone, without the orbital moments that spin–orbit coupling brings. The real moments on plutonium, and their order, may be quite different, or they may vanish.", "Its opposed Pu moments are equal, as in an antiferromagnet, and it counts as ferrimagnetic only because the cell that was calculated lacks the symmetry that relates their sites in the structure that is given.", "In its magnetic order, a distortion shifts atoms by up to 0.03 Å, which is averaged out in the structure that is given.", "r²SCAN puts the filled 5f levels of plutonium too high and the empty ones too low, so the real gap may be much wider than r²SCAN's, as it was by 1.5 to 2 eV in our tests of three dioxides. The ground state leaves out spin–orbit coupling, which may narrow or close its gap."], "on_the_method": {"known_error": "We have no test on magnets or on bands as narrow as its electrons' and holes', whose masses depend strongly on the functional, and whose real carriers often hop as small polarons."}}, "run_times": {"this_property": ["r²SCAN single point with band energies, 5 runs (24 atoms, 98 k-points, spin-polarised): from 3.8 min (bands at 1 k-point) to 10 min (bands at 320 k-points) on 16 vCPUs (Intel Xeon), summing to 35 min.", "BoltzTraP2, band interpolation and Boltzmann transport (24 atoms, 10 bands, 36 irreducible k-points): 3 s on 4 vCPUs (AMD EPYC).", "Together these used 9.3 vCPU-hours."]}}